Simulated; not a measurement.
{"formula": "TlHg2InCl4", "space_group": "P1", "property": "band gap", "method": {"name": "HSE06, without phonons or spin–orbit coupling, but for the values that name the coupling", "program": "dft", "known_error": "In our tests on 150 semiconductors to which it gave 1 to 4 eV, HSE06 missed the measured gap by 0.3 eV on average, and was up to about 1 eV too narrow in ionic ones."}, "notes": ["The change that spin–orbit coupling makes to the gap is from HSE06 made self-consistent with it.", "In our tests on five halides of Tl or Pb, HSE06's gap with the coupling was 0.4 to 1.0 eV narrower than the measured one.", "Coordinates of k are in the reciprocal axes of the conventional cell."], "caution": "The crystal's structure or ground state is in some doubt; see the notes after the results.", "values": {"band_gap_eV": 1.67, "gap_type": "indirect", "valence_top_at": "zone-boundary point k = (0, 0, 0.5)", "conduction_bottom_at": "zone-boundary point k = (0, 0.5, 0)", "least_direct_gap_eV": 2.02, "least_direct_gap_at": "zone-boundary point k = (0, 0, 0.5)", "band_gap_with_spin_orbit_eV": 1.6, "least_direct_gap_with_spin_orbit_eV": 2.0}, "structure": {"cell": {"a": 5.826, "b": 6.582, "c": 6.97, "alpha": 80.75, "beta": 62.85, "gamma": 86.77}, "sites": [["Tl", "1a", 0, 0, 0], ["Hg", "1a", 0.2279, 0.6839, 0.6491], ["Hg", "1a", 0.7921, 0.8408, 0.5157], ["In", "1a", 0.3658, 0.4283, 0.1439], ["Cl", "1a", 0.3332, 0.207, 0.4576], ["Cl", "1a", 0.4765, 0.7843, 0.0914], ["Cl", "1a", 0.6349, 0.2895, 0.8216], ["Cl", "1a", 0.9334, 0.4401, 0.1862]], "relaxed_in": "r²SCAN+rVV10", "starting_structure": "a calculated one from the Alexandria database"}, "ground_state": {"method": "r²SCAN+rVV10", "program": "dft", "energy_above_hull_meV_per_atom": 110, "band_gap_eV": 1.46, "band_gap_with_spin_orbit_eV": 1.4, "magnetic_order": "none"}, "notes_on_the_results": {"notes": ["The remaining notes are on the crystal's structure and ground state.", "The crystal's relaxation moved far from the starting structure."]}, "run_times": {"this_property": ["HSE06 single point with band energies, 2 runs (8 atoms, bands at 2 k-points): 13 s (18 k-points) and 34 s (64 k-points) on 16 vCPUs (Intel Xeon).", "HSE06+SOC single point with band energies (8 atoms, 18 k-points, bands at 2 k-points): 2.6 min on 16 vCPUs (Intel Xeon).", "Together these used 55 vCPU-minutes."]}}